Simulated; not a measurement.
{"formula": "Pt6InGe", "space_group": "P4/mmm", "property": "Bader charges", "method": {"name": "r²SCAN, with Bader's analysis of the density", "program": "our DFT code", "known_error": "In our tests on over 100 crystals, our DFT code's and VASP's mean charges of an element differed by 0.01 e in the median, and by about 0.3 e at most, in perchlorates, where our DFT code's match a calculation with all the electrons."}, "notes": ["Sites are numbered by element in the order of the structure's list, and are given only where an element's atoms differ by 0.05 e or more.", "A Bader charge is not an oxidation state: in a salt it's usually smaller, and in an alloy it also counts how the atoms share the space.", "Our own script averages the atoms' charges, and gives any maximum of the density on a bond between two like atoms of a non-metal or metalloid to those atoms.", "Electrons between the atoms, as in an electride, count as an atom's unless the density has a maximum there.", "The values leave out spin–orbit coupling."], "values": {"mean_charges_e": {"Pt": -0.33, "In": 1.13, "Ge": 0.83}, "charges_of_unlike_sites_e": {"Pt1": -0.4, "Pt2": -0.25, "Pt3": -0.33}, "mean_basin_volumes_Å3": {"Pt": 16.8, "In": 12.8, "Ge": 11.9}}, "structure": {"cell": {"a": 3.974, "c": 7.937}, "sites": [["Pt", "1a", 0, 0, 0], ["Pt", "1b", 0, 0, 0.5], ["Pt", "4i", 0, 0.5, 0.2579], ["In", "1c", 0.5, 0.5, 0], ["Ge", "1d", 0.5, 0.5, 0.5]], "relaxed_in": "r²SCAN", "starting_structure": "a calculated one from the Alexandria database"}, "ground_state": {"method": "r²SCAN", "program": "our DFT code", "energy_above_hull_meV_per_atom": 48, "magnetic_order": "none"}, "notes_on_the_results": {"notes": ["The remaining notes are on the crystal's structure and ground state.", "Another structure of this formula, one built by analogy with a form of Pt₆GaGe, in space group I-42m, lies 7 meV per atom below the crystal."]}, "run_times": {"this_property": ["Our DFT code, r²SCAN single point with Bader charges (8 atoms, 810 k-points): 28 s on 4 vCPUs (AMD EPYC)."]}}